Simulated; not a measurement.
{"formula": "BiMgInCl6", "space_group": "P-31c", "property": "refractive index and optical absorption", "method": {"name": "r²SCAN with spin–orbit coupling, by independent particles, with the shift that would give HSE06's gap without the coupling, and without excitons, local fields or phonons", "program": "dft", "known_error": "In our tests it missed 15 measured gaps of compounds of Tl, Pb or Bi by 0.4 eV on average, mostly too low, and eight refractive indices were 4% too high."}, "notes": ["Each transition is smeared by 0.1 eV, which limits how well an onset is placed.", "The remaining notes are on the crystal's structure and ground state.", "Without spin–orbit coupling, the gap in r²SCAN+rVV10 of a compound of Pb, Bi or Po can be far wider than the real one, as it is in PbTe and Bi₂Te₃.", "With spin–orbit coupling a gap in r²SCAN+rVV10 is usually too narrow, so it needn't be nearer the real one than the gap without."], "structure": {"cell": {"a": 6.814, "c": 13.266}, "sites": [["Bi", "2c", "1/3", "2/3", 0.25], ["Mg", "2d", "2/3", "1/3", 0.25], ["In", "2b", 0, 0, 0], ["Cl", "12i", 0.0231, 0.3834, 0.638]], "relaxed_in": "r²SCAN+rVV10", "starting_structure": "a calculated one from the Alexandria database"}, "values": {"refractive_index_at_long_wavelengths": 2.0, "electronic_permittivity": 4.01, "refractive_index_at_589_nm": 2.13, "refractive_index_at_589_nm_by_polarisation": {"across c": 2.14, "along c": 2.12}, "birefringence_at_long_wavelengths": 0.026, "birefringence_at_589_nm": 0.019, "abbe_number": null, "onset_of_direct_absorption_at_1_per_μm_eV": 2.64, "onset_above_band_gap_eV": 0.02, "onset_of_direct_absorption_at_10_per_μm_eV": 2.84, "direct_absorption_at_589_nm_per_μm": 0, "efficiency_of_an_ideal_solar_cell_0.5_μm_thick_by_direct_absorption_percent": 8.8}, "ground_state": {"method": "r²SCAN+rVV10", "program": "dft", "energy_above_hull_meV_per_atom": 84, "magnetic_order": "none"}, "notes_on_the_results": {"notes": ["Every transition is moved up by 0.47 eV, which without the coupling would make the least direct gap 3.69 eV, as in HSE06. The coupling narrows r²SCAN's least direct gap by 1.07 eV, to 2.16 eV, which the shift makes 2.62 eV. It narrows r²SCAN's band gap by 0.97 eV, and the same change turns the 3.59 eV in HSE06 into 2.62 eV.", "The polarisations' onsets lie close together: their spread, from where one reaches 1 per μm to where all do, is 0.03 eV.", "Up to 10 eV, the mean ε₂, smoothed by 0.1 eV, has 5 peaks, of which the lowest in energy and the most prominent are 2.0 at 3.0 eV, 2.6 at 4.0 eV, 5.2 at 5.9 eV and 4.1 at 6.9 eV.", "The mean index rises by 0.1885 from 656 to 486 nm, for an Abbe number of 6.0, which doesn't count, since the crystal absorbs at or near those wavelengths.", "Sunlight (AM1.5G) offers 4.8 mA/cm² above the band gap of 2.62 eV, of which a film 500 nm thick on a mirror, with no reflection at its front, absorbs 4.2. With only the radiative loss of a perfect absorber with that gap, a film's efficiency would be 8.8%.", "Without the coupling, by the same functional and shift, absorption would reach 1 per μm at 3.69 eV, which is 0.10 eV above its band gap of 3.59 eV; the index at 589 nm would be 2.04; the Abbe number would be 16.0; a film's efficiency would be 0.5%."]}, "run_times": {"this_property": ["r²SCAN single point, 2 runs (18 atoms): 28 s (32 k-points) and 32 s (75 k-points) on 4 vCPUs (Intel Xeon).", "r²SCAN single point with band energies (18 atoms, 32 k-points, bands at 25 k-points): 8 s on 16 vCPUs (Intel Xeon).", "r²SCAN single point with band energies (18 atoms, 32 k-points, bands at 10 k-points): 18 s on 4 vCPUs (Intel Xeon).", "HSE06 single point with band energies (18 atoms, 12 k-points, bands at 5 k-points): 36 s on 16 vCPUs (Intel Xeon).", "r²SCAN+SOC single point with band energies (18 atoms, 32 k-points, with a search for the band edges over many further k-points): 15 s on 16 vCPUs (Intel Xeon).", "r²SCAN+SOC single point with independent-particle optics (18 atoms, 48 k-points, 1,296-point k-mesh for the optics, 348 bands): 13 min on 16 vCPUs (Intel Xeon).", "r²SCAN single point with independent-particle optics (18 atoms, 48 k-points, 1,296-point k-mesh for the optics, 174 bands): 71 s on 16 vCPUs (Intel Xeon).", "r²SCAN single point with independent-particle optics (18 atoms, 48 k-points, 174 bands, k·p interpolation between the k-points): 2.0 min on 4 vCPUs (Intel Xeon).", "Together these used 4.2 vCPU-hours."]}}